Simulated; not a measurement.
{"material": "P-3m1 PdTe₂(0001) on R3m NiS(02-21)", "family": "joints between two conductors", "design": {"substrate": "NiS", "film": "PdTe2", "fit": 1}, "method": "One abrupt interface between two stoichiometric slabs in vacuum, at 0 K, with the film strained to the substrate. Each crystal was relaxed beforehand in r²SCAN+rVV10 in VASP. The learned potential PET-MAD ranked its faces and endings, and with D3 chose the arrangement, and but for a ferromagnet set the film's thinning and inner displacements and each slab's far face, which DFT holds as they are. r²SCAN+rVV10 in our DFT code (PAW, 480 eV, dipole correction) relaxed up to 6 Å on each side of the interface, and the same atoms of each slab alone, for up to three pairs of endings. The values are those of the pair with the highest work of separation less what its two cuts cost in the potential.", "check_against_measurements": {"summary": "The works were compared with published values for 30 pairs. The 6 pairs of solid elements, whose values rest on estimated surface energies, were 0.27 J/m² off (root mean square), but the 24 of a metal on a carbide, nitride or boride, mostly measured as liquid drops and then raised by 28% (the median by which the solid metals' calculated surface energies exceed their liquids' measured surface tensions), were 1.3 J/m² too high on average, and their differences hardly beat predicting none (1.15 against 1.26 J/m²). The work functions of 41 faces, nearly all of elements, were 0.31 eV off, and 0.11 eV too low on average. Works between other compounds, and the distance, are unchecked. About a fifth of the library was added after this comparison: most of its magnets, ordered alloys and semimetals, every crystal of over 24 atoms, and those with Pr, Nd or a noble gas.", "properties": {"work of separation": {"bar": "missed, with an error in a change of 1.18 J/m², against a bar of 0.45 and 1.44 for predicting no change", "least_change_taken_as_resolved": "1.45 J/m²"}, "contact potential": {"bar": "missed, with an error in a change of 0.41 eV, against a bar of 0.30 and 0.82 for predicting no change", "least_change_taken_as_resolved": "0.45 eV"}}}, "warnings": ["Nothing tests whether the two crystals would react, or whether this interface could be grown. Other faces, endings or oxygen contents can give very different values."], "substrate": {"formula": "NiS", "space_group": "R3m", "lattice_lengths_A": [9.471, 9.471, 3.118], "face": "(02-21)", "cells_in_the_ending": 1, "outer_planes_before_relaxing": "Ni, S₂ at 0.9 Å, Ni₂ at 1.2 Å, S at 1.7 Å", "bare_work_function_eV": 5.34}, "film": {"formula": "PdTe2", "space_group": "P-3m1", "lattice_lengths_A": [4.056, 4.056, 5.169], "face": "(0001)", "cells_in_the_ending": 1, "outer_planes_before_relaxing": "Te, Pd at 1.4 Å, Te at 2.7 Å", "bare_work_function_eV": 4.88}, "fit": "7 cells of PdTe₂(0001) on 3 of NiS(02-21), with [1-100] along [01-1-4], in 97.6 Å² and 153 atoms; the film is strained by +0.1% and −2.2% in the plane and +1.7% along its normal", "values": {"work_of_separation_J_per_m2": 0.86, "shortest_distance_across_A": 2.47, "contact_potential_eV": -0.46}, "standard_errors": {}, "definitions": {"work_of_separation_J_per_m2": "The energy to part the interface into two relaxed slabs, with the film still strained.", "shortest_distance_across_A": "The shortest distance between an atom of the substrate and one of the film.", "contact_potential_eV": "The film's work function less the substrate's, on the bare faces that join."}, "search": ["the learned potential PET-MAD, with D3's dispersion, relaxed 32 placings, and has a work of separation of 0.83 J/m² for this one", "NiS ends, before relaxing and in one cell of its face, in Ni, S₂ at 0.9 Å, Ni₂ at 1.2 Å, S at 1.7 Å", "PdTe₂ ends, before relaxing and in one cell of its face, in Te, Pd at 1.4 Å, Te at 2.7 Å"], "other_endings": [], "bonding": "shortest distance across 2.47 Å (Te–Ni, the film's atom first); contacts within 1.17 times their covalent radii and 0.7 Å of both atoms' shortest: Te–Ni 7.2 per nm² at 2.47–2.73 Å, Pd–Ni 1.0 per nm² at 2.72 Å", "structure": {"cell_A": [[4.033, 5.561, 0.0], [-13.517, 5.561, 0.0], [0.0, 0.0, 40.32]], "symbols": "S Ni Ni S S Ni S Ni Ni S S Ni S Ni Ni S S Ni S Ni Ni S S Ni S Ni Ni S S Ni S Ni Ni S S Ni S Ni Ni S S Ni S Ni Ni S S Ni S Ni Ni S S Ni S Ni Ni S S Ni S Ni Ni S S Ni S Ni Ni S S Ni S Ni Ni S S Ni S Ni Ni S S Ni S Ni Ni S S Ni Te Pd Te Te Pd Te Te Pd Te Te Pd Te Te Pd Te Te Pd Te Te Pd Te Te Pd Te Te Pd Te Te Pd Te Te Pd Te Te Pd Te Te Pd Te Te Pd Te Te Pd Te Te Pd Te Te Pd Te Te Pd Te Te Pd Te Te Pd Te Te Pd Te", "substrate_atoms": 90, "positions_from_the_learned_potential_A": [[-6.0, 7.85, 6.92], [-7.96, 7.28, 7.54], [-5.94, 5.82, 7.55], [-8.8, 9.3, 7.47], [-3.76, 5.65, 7.47], [-5.03, 9.19, 8.37], [-7.04, 6.43, 9.34], [-3.25, 5.75, 9.68], [-8.86, 9.82, 9.68], [-4.1, 7.8, 10.03], [-6.64, 9.65, 10.03], [-6.14, 7.67, 10.95], [-8.11, 4.95, 11.68], [-10.16, 4.25, 12.21], [-4.11, 8.35, 12.21], [-5.17, 6.29, 12.51], [-7.75, 8.16, 12.51], [-7.23, 6.16, 13.36], [-5.15, 9.03, 14.2], [-7.23, 8.28, 14.69], [-5.22, 6.83, 14.69], [-8.15, 10.31, 14.92], [-3.01, 6.58, 14.92], [-8.22, 4.8, 16.03], [-6.21, 7.58, 16.64], [-2.48, 7.03, 16.96], [-11.92, 5.39, 16.96], [-7.2, 3.54, 17.58], [-9.74, 5.38, 17.58], [-8.89, 3.88, 18.99], [-11.85, 7.85, 6.92], [-0.29, 1.72, 7.54], [-11.79, 5.82, 7.55], [-1.13, 3.74, 7.47], [-9.61, 5.65, 7.47], [-10.88, 9.19, 8.37], [0.63, 0.87, 9.34], [-9.1, 5.75, 9.68], [-1.19, 4.26, 9.68], [-9.95, 7.8, 10.03], [1.03, 4.09, 10.03], [-11.99, 7.67, 10.95], [-9.92, 10.51, 11.68], [1.54, 4.25, 12.21], [-9.96, 8.35, 12.21], [-11.02, 6.29, 12.51], [-0.08, 2.6, 12.51], [0.43, 0.6, 13.37], [-10.99, 9.0, 14.17], [0.47, 2.75, 14.67], [-11.08, 6.78, 14.69], [-0.31, 4.82, 15.04], [-8.84, 6.64, 14.97], [3.34, 4.77, 15.79], [1.35, 1.97, 16.68], [-8.28, 7.12, 17.1], [-0.34, 5.27, 17.26], [-8.59, 9.12, 17.89], [1.91, 5.07, 17.45], [-10.64, 8.69, 17.7], [-4.19, 2.29, 6.92], [-2.11, 7.28, 7.54], [-0.09, 5.82, 7.55], [-6.98, 3.74, 7.47], [2.09, 5.65, 7.47], [-3.21, 3.63, 8.37], [-1.19, 6.43, 9.34], [2.6, 5.75, 9.68], [-7.04, 4.26, 9.68], [-2.28, 2.24, 10.03], [-4.82, 4.09, 10.03], [-4.32, 2.11, 10.95], [-2.26, 4.95, 11.68], [-4.31, 4.25, 12.21], [-2.29, 2.78, 12.21], [0.68, 6.29, 12.51], [-5.93, 2.6, 12.51], [-1.38, 6.15, 13.37], [-3.37, 3.47, 14.17], [-5.45, 2.7, 14.69], [0.65, 6.86, 14.67], [-6.28, 4.78, 14.97], [-1.18, 1.2, 15.04], [-2.36, 4.66, 15.79], [-4.41, 1.9, 16.69], [-0.74, 1.32, 17.26], [-6.01, 5.47, 17.1], [-1.64, 3.4, 17.45], [-4.0, 5.8, 17.9], [-3.78, 3.72, 17.7], [0.31, 2.73, 33.4], [-12.22, 6.19, 32.01], [-10.87, 8.06, 30.64], [0.35, 2.79, 28.15], [-12.19, 6.25, 26.76], [-10.84, 8.11, 25.36], [0.38, 2.87, 22.8], [-12.15, 6.27, 21.48], [-10.79, 8.15, 20.16], [-2.97, 5.11, 33.4], [-1.99, 3.01, 32.01], [-0.64, 4.88, 30.64], [-2.93, 5.18, 28.15], [-1.96, 3.07, 26.76], [-0.6, 4.93, 25.36], [-2.87, 5.18, 22.9], [-1.88, 3.14, 21.38], [-0.55, 5.1, 19.94], [0.68, 6.7, 33.4], [1.67, 4.6, 32.01], [-1.01, 0.91, 30.64], [0.73, 6.76, 28.15], [1.7, 4.66, 26.76], [-0.98, 0.96, 25.36], [0.78, 6.82, 22.79], [1.75, 4.75, 21.38], [-0.83, 1.06, 19.95], [-6.26, 7.5, 33.4], [-5.28, 5.4, 32.01], [-3.92, 7.26, 30.64], [-6.22, 7.56, 28.15], [-5.24, 5.45, 26.76], [-3.89, 7.31, 25.36], [-6.2, 7.58, 23.01], [-5.25, 5.47, 21.6], [-3.99, 7.38, 20.25], [-6.63, 3.52, 33.4], [-1.62, 6.98, 32.01], [-4.3, 3.29, 30.64], [-6.59, 3.59, 28.15], [-1.58, 7.04, 26.76], [-4.26, 3.34, 25.36], [-6.51, 3.58, 23.02], [-1.57, 7.09, 21.48], [-4.24, 3.4, 20.16], [-9.55, 9.88, 33.4], [-8.56, 7.78, 32.01], [-7.21, 9.65, 30.64], [-9.5, 9.94, 28.15], [-8.53, 7.83, 26.76], [-7.18, 9.7, 25.36], [-9.53, 10.01, 22.91], [-8.51, 7.83, 21.6], [-7.08, 9.63, 20.25], [-9.92, 5.91, 33.4], [-8.94, 3.81, 32.01], [-7.58, 5.67, 30.64], [-9.88, 5.97, 28.15], [-8.9, 3.86, 26.76], [-7.55, 5.72, 25.36], [-9.92, 6.05, 23.02], [-8.85, 3.94, 21.74], [-7.51, 5.78, 20.13]], "relaxed_positions_A": [[-6.0, 7.85, 6.92], [-7.96, 7.28, 7.54], [-5.94, 5.82, 7.55], [-8.8, 9.3, 7.47], [-3.76, 5.65, 7.47], [-5.03, 9.19, 8.37], [-7.04, 6.43, 9.34], [-3.25, 5.75, 9.68], [-8.86, 9.82, 9.68], [-4.1, 7.8, 10.03], [-6.64, 9.65, 10.03], [-6.14, 7.67, 10.95], [-8.11, 4.95, 11.68], [-10.16, 4.25, 12.21], [-4.11, 8.35, 12.21], [-5.17, 6.29, 12.51], [-7.75, 8.16, 12.51], [-7.24, 6.15, 13.36], [-5.16, 9.02, 14.23], [-7.23, 8.27, 14.69], [-5.23, 6.82, 14.69], [-8.17, 10.3, 14.93], [-3.01, 6.56, 14.93], [-8.28, 4.72, 15.98], [-6.21, 7.57, 16.62], [-2.51, 6.97, 17.01], [-11.97, 5.33, 17.01], [-7.23, 3.48, 17.58], [-9.78, 5.32, 17.58], [-8.89, 3.87, 19.01], [-11.85, 7.85, 6.92], [-0.29, 1.72, 7.54], [-11.79, 5.82, 7.55], [-1.13, 3.74, 7.47], [-9.61, 5.65, 7.47], [-10.88, 9.19, 8.37], [0.63, 0.87, 9.34], [-9.1, 5.75, 9.68], [-1.19, 4.26, 9.68], [-9.95, 7.8, 10.03], [1.03, 4.09, 10.03], [-11.99, 7.67, 10.95], [-9.92, 10.51, 11.68], [1.54, 4.25, 12.21], [-9.96, 8.35, 12.21], [-11.02, 6.29, 12.51], [-0.08, 2.6, 12.51], [0.43, 0.59, 13.36], [-11.01, 9.0, 14.22], [0.45, 2.71, 14.7], [-11.08, 6.79, 14.7], [-0.36, 4.79, 15.05], [-8.84, 6.63, 14.98], [3.35, 4.73, 15.89], [1.37, 1.92, 16.71], [-8.25, 6.98, 17.11], [-0.35, 5.26, 17.27], [-8.67, 9.0, 17.84], [1.87, 5.11, 17.52], [-10.76, 8.74, 17.79], [-4.19, 2.29, 6.92], [-2.11, 7.28, 7.54], [-0.09, 5.82, 7.55], [-6.98, 3.74, 7.47], [2.09, 5.65, 7.47], [-3.21, 3.63, 8.37], [-1.19, 6.43, 9.34], [2.6, 5.75, 9.68], [-7.04, 4.26, 9.68], [-2.28, 2.24, 10.03], [-4.82, 4.09, 10.03], [-4.32, 2.11, 10.95], [-2.26, 4.95, 11.68], [-4.31, 4.25, 12.21], [-2.29, 2.78, 12.21], [0.68, 6.29, 12.51], [-5.93, 2.6, 12.51], [-1.39, 6.15, 13.36], [-3.36, 3.45, 14.22], [-5.44, 2.7, 14.7], [0.62, 6.83, 14.7], [-6.28, 4.77, 14.98], [-1.18, 1.15, 15.05], [-2.39, 4.65, 15.89], [-4.45, 1.9, 16.71], [-0.74, 1.3, 17.27], [-6.12, 5.44, 17.11], [-1.58, 3.36, 17.52], [-4.08, 5.69, 17.84], [-3.69, 3.61, 17.79], [0.3, 2.73, 33.42], [-12.24, 6.19, 32.02], [-10.88, 8.06, 30.65], [0.34, 2.79, 28.17], [-12.2, 6.25, 26.77], [-10.85, 8.11, 25.38], [0.38, 2.88, 22.85], [-12.15, 6.28, 21.52], [-10.82, 8.15, 20.19], [-2.99, 5.11, 33.42], [-2.01, 3.01, 32.02], [-0.65, 4.88, 30.65], [-2.95, 5.18, 28.17], [-1.97, 3.07, 26.77], [-0.62, 4.93, 25.38], [-2.88, 5.19, 22.92], [-1.87, 3.14, 21.43], [-0.55, 5.11, 19.99], [0.67, 6.7, 33.42], [1.65, 4.6, 32.02], [-1.03, 0.91, 30.65], [0.71, 6.77, 28.17], [1.69, 4.66, 26.77], [-0.99, 0.96, 25.38], [0.79, 6.82, 22.85], [1.75, 4.76, 21.43], [-0.83, 1.07, 19.99], [-6.27, 7.5, 33.42], [-5.29, 5.4, 32.02], [-3.94, 7.26, 30.65], [-6.23, 7.56, 28.17], [-5.26, 5.45, 26.77], [-3.9, 7.31, 25.38], [-6.22, 7.56, 23.0], [-5.25, 5.47, 21.59], [-3.98, 7.36, 20.22], [-6.65, 3.52, 33.42], [-1.63, 6.98, 32.02], [-4.31, 3.29, 30.65], [-6.61, 3.59, 28.17], [-1.6, 7.04, 26.77], [-4.28, 3.34, 25.38], [-6.54, 3.58, 23.0], [-1.57, 7.08, 21.52], [-4.23, 3.37, 20.19], [-9.56, 9.88, 33.42], [-8.58, 7.78, 32.02], [-7.22, 9.65, 30.65], [-9.52, 9.94, 28.17], [-8.54, 7.84, 26.77], [-7.19, 9.7, 25.38], [-9.52, 10.01, 22.92], [-8.51, 7.84, 21.59], [-7.11, 9.63, 20.22], [-9.93, 5.91, 33.42], [-8.95, 3.81, 32.02], [-7.6, 5.68, 30.65], [-9.89, 5.97, 28.17], [-8.92, 3.86, 26.77], [-7.56, 5.73, 25.38], [-9.91, 6.03, 23.0], [-8.86, 3.92, 21.72], [-7.5, 5.8, 20.09]], "largest_force_eV_per_A": 0.035}, "run_times": ["structure search with the learned potential PET-MAD and D3 (153 atoms): 289 s on 16 vCPUs (AMD EPYC).", "r²SCAN+rVV10 relaxation of a slab in our DFT code, 3 runs (63 to 153 atoms): 60 to 757 s each on 16 vCPUs (AMD EPYC).", "r²SCAN+rVV10 single point of a slab in our DFT code, 3 runs (63 to 153 atoms): 84 to 324 s each on 16 vCPUs (AMD EPYC, Intel Xeon)."]}